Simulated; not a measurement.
{"formula": "BaS4O13", "space_group": "C2/c", "property": "lattice thermal conductivity", "of": {"temperature_K": 600}, "method": {"name": "the phonons' Boltzmann equation with three-phonon, four-phonon and isotope scattering, and wave-like tunnelling between branches, on forces from r²SCAN", "program": "The DFT code, phono3py 4.13 and FourPhonon 1.3, with our own scripts for the force constants", "known_error": "In our tests near 300 K, some in PBEsol, crystals that were too anharmonic for this method or had imaginary modes came out at 0.3 to 4 times the measured value."}, "notes": ["The crystal is taken as perfectly ordered, and any mixing of its elements on one kind of site, as in a solid solution, would usually lower the conductivity, and greatly if their masses differ widely.", "An element's sites are numbered in the order in which the structure lists them.", "Wavevectors q are in the reciprocal axes of the conventional cell.", "The remaining notes are on the crystal's structure and ground state.", "The gap in r²SCAN is typically 20 to 30% too narrow, by our tests."], "caution": "Some of these results are doubtful; see the notes after them.", "structure": {"cell": {"a": 9.312, "b": 11.847, "c": 9.63, "beta": 98.3}, "sites": [["Ba", "4e", 0, 0.1968, 0.25], ["S", "8f", 0.0964, 0.3274, 0.8821], ["S", "8f", 0.243, 0.0446, 0.5755], ["O", "4e", 0, 0.6092, 0.25], ["O", "8f", 0.0024, 0.2603, 0.9527], ["O", "8f", 0.1292, 0.0152, 0.1293], ["O", "8f", 0.1399, 0.4313, 0.9713], ["O", "8f", 0.157, 0.3938, 0.3257], ["O", "8f", 0.2097, 0.0919, 0.4377], ["O", "8f", 0.2152, 0.2743, 0.8302]], "relaxed_in": "r²SCAN", "starting_structure": "a calculated one from the Materials Project"}, "values": {"conductivity_W_per_m_K": null}, "ground_state": {"method": "r²SCAN", "program": "dft", "energy_above_hull_meV_per_atom": 0, "magnetic_order": "none"}, "notes_on_the_results": {"notes": ["The conductivity isn't settled, since the calculation gives its phonons a mean width of 30.5% of their frequencies, counting none as over 100%, which is too wide for the method, whose limit is 8%. That width may be the method's error, since the crystal has stiff bonds, with phonons up to 1436 cm⁻¹, and where such bonds swing, as in a molecular ion, this method can overstate four-phonon scattering. Without four-phonon scattering, whose calculated rates are unsure once they are so high, the mean width would be 4.2%. The fitted force constants give no imaginary phonon.", "The solution itself came to 1.00 W/(m K), as a mean over directions. That and the figures below may be far off, and count as no values. In our tests, crystals that were too anharmonic mostly came out at 0.4 to 0.9 times their measured conductivities, but CuI at 4 times. The force constants were fitted to the forces in 70 randomly displaced supercells, with Born charges found by perturbation theory with r²SCAN.", "By direction, the solution came to 1.04 W/(m K) along a, 0.87 along b and 1.05 along c, and its principal values are 0.87, 0.97 and 1.14. The lowest lies along b.", "The heat capacity is 2.39 MJ/(m³ K). In displacements as large as classical thermal motion's, the cubic forces are 19% of the harmonic ones. The strongest bonds set that figure, which says little of a loosely held atom. Over all the modes, most of which carry little heat, the phonons' widths are on average 30.5% of their frequencies, and would be 4.2% without four-phonon scattering. Four-phonon collisions make 51% of the scattering of those that carry the heat.", "Half of the heat is carried by phonons below 36 cm⁻¹, and nine tenths below 560, in a spectrum that reaches 1436 and whose widest gap runs from 966 to 1093. Half is carried by free paths of over 1.7 nm, in modes that hold 0.60% of the heat capacity. Half is carried by phonons that are faster than 2.0 km/s, and half by those that live longer than 0.81 ps. These medians follow whichever modes still carry the heat, so more scattering can raise them.", "By frequency, in steps of 100 cm⁻¹ from zero, the shares of the heat are 74, 2, 2, 0, 6, 9, 1 and 3%, with 3% above 800. By branch, counted from the lowest at each wavevector, the first 6 carry 18, 28, 19, 3, 2 and 1%, and the other 102 together 29%.", "These are the 8 modes with the largest shares of the heat on this mesh of 150 wavevectors, each with its number of equivalent wavevectors, its frequency, speed and lifetime, and their joint share: branch 3 at q = (1/5, 0, 0), ×2, 26 cm⁻¹, 3.9 km/s, 2.4 ps, 5.5%; branch 2 at q = (0, 0, 1/5), ×2, 16 cm⁻¹, 2.4 km/s, 6.1 ps, 5.2%; branch 2 at q = (0, 1/3, 0), ×2, 27 cm⁻¹, 2.6 km/s, 2.8 ps, 4.1%; branch 3 at q = (0, 1/3, 0), ×2, 29 cm⁻¹, 3.1 km/s, 2.0 ps, 4.1%; branch 3 at q = (0, 1/3, 1/5), ×4, 40 cm⁻¹, 2.8 km/s, 1.0 ps, 2.7%; branch 1 at q = (1/5, 0, 0), ×2, 15 cm⁻¹, 2.5 km/s, 2.9 ps, 2.6%; branch 2 at q = (1/5, 1/3, 0), ×4, 26 cm⁻¹, 2.3 km/s, 1.3 ps, 2.3%; branch 2 at q = (0, 1/3, 1/5), ×4, 29 cm⁻¹, 2.5 km/s, 1.1 ps, 2.3%. The modes nearest Γ also stand for the longer waves that the mesh misses, so their shares, and those of the lowest frequencies, depend on the mesh. The four-phonon rates are sampled at random, so the lifetime and share of a mode that is scattered mostly that way can be far off.", "It would be 26% higher without four-phonon scattering, the same with one isotope of each element, and the same by relaxation times. Tunnelling between modes gives 89% of it, or 0.88 W/(m K), which is left out of the shares of the heat above. In grains of 100 nm, whose walls scatter every phonon, it is 0.99 W/(m K), or 99% as much. Of the heat in those grains, tunnelling aside, half is carried below 38 cm⁻¹ and nine tenths below 562, and the lowest three branches carry 64%. With the bulk crystal's tunnelling, the conductivity within such a grain is 1.04 W/(m K) along a, 0.87 along b and 1.04 along c. Tunnelling isn't calculated again for the mean values without four-phonon scattering, with one isotope of each element and in grains, but is held at 0.88 W/(m K).", "By the fitted force constants, the lowest optical mode at Γ is 46 cm⁻¹, with 66% of its kinetic energy on O (20% on O6 and 11% on O2) and 34% on S (21% on S2 and 13% on S1); and the lowest mode of the waves that double the cell, at q = (0, 0, 1/2), is 32 cm⁻¹, moving the atoms mostly along b, with 49% of its kinetic energy on O, 27% on S (15% on S2 and 13% on S1) and 23% on Ba. Under 40 cm⁻¹ the fit can be off by tens of cm⁻¹, and can hide a weak instability.", "At 600 K its phonons are strongly damped. Heat then also shifts their frequencies, which is left out, and can change the value by a third or more. The widths and the four-phonon share may be too high, and the conductivity too low, since the crystal has stiff bonds, with phonons up to 1436 cm⁻¹, and where such bonds swing, as in a molecular ion, this method can overstate four-phonon scattering.", "A separate calculation of its harmonic spectrum, by frozen waves, found no imaginary mode at its own wavevectors."]}, "run_times": {"this_property": ["Drawing of randomly displaced supercells: 3 s on 4 vCPUs (AMD EPYC).", "r²SCAN single point, 72 runs: from 9 s (144 atoms, 1 k-point) to 46 s (180 atoms, 4 k-points) on 16 vCPUs (AMD EPYC), summing to 22 min.", "r²SCAN single point, 2 runs (108 atoms, 1 k-point): 18 to 20 s each on 4 vCPUs (AMD EPYC).", "r²SCAN DFPT permittivity and Born charges with their ground state (36 atoms, 18 k-points, further k-points of its own for the field's response): 21 s on 16 vCPUs (AMD EPYC).", "phono3py and FourPhonon, phonon Boltzmann transport with three-phonon scattering and randomly sampled four-phonon processes, after a fit of force constants to given forces (36 atoms, 150 three-phonon q-points): 12 min on 16 vCPUs (Intel Xeon).", "Together these used 9.2 vCPU-hours."]}}